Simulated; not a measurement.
{"formula": "CoFeF4", "space_group": "P2_1/c", "property": "lattice thermal conductivity", "of": {"temperature_K": 600}, "method": {"name": "the phonons' Boltzmann equation with three-phonon, four-phonon and isotope scattering but none by spins, and wave-like tunnelling between branches, on forces from r²SCAN+U", "program": "The DFT code, phono3py 4.13 and FourPhonon 1.3, with our own scripts for the force constants", "known_error": "In our tests near 300 K, some in PBEsol, crystals that were too anharmonic for this method or had imaginary modes came out at 0.3 to 4 times the measured value."}, "notes": ["The crystal is taken as perfectly ordered, and any mixing of its elements on one kind of site, as in a solid solution, would usually lower the conductivity, and greatly if their masses differ widely.", "The forces are those of the antiferromagnetic state that was calculated, at 0 K. Heat that the spins carry is left out, and so is their scattering of phonons. That scattering would lower the lattice's part, above all where the spins are disordered. In our test at 300 K, MnF₂, MnO and MnTe, and NiO and Fe₂O₃ with a U, came out at 0.7 to 1.4 times their measured conductivities, but Cr₂O₃ at 3.4 times.", "An element's sites are numbered in the order in which the structure lists them.", "Wavevectors q are in the reciprocal axes of the conventional cell.", "The remaining notes are on the crystal's structure and ground state.", "In our tests on five chlorides and bromides, the gap in r²SCAN with a U was up to 1.5 eV too narrow. We have tested no fluoride, whose gap may be several eV too narrow.", "r²SCAN+U can choose the wrong magnetic order, or give one to a crystal that really has none."], "caution": "Some of these results are doubtful; see the notes after them.", "structure": {"cell": {"a": 5.72, "b": 4.688, "c": 5.713, "beta": 110.66}, "sites": [["Co", "2a", 0, 0, 0], ["Fe", "2d", 0.5, 0, 0.5], ["F", "4e", 0.1479, 0.2001, 0.3403], ["F", "4e", 0.3452, 0.6956, 0.643]], "relaxed_in": "r²SCAN+U (U = 2.3 eV on Co and 2.5 eV on Fe)", "starting_structure": "a calculated one from the Alexandria database"}, "values": {"conductivity_W_per_m_K": null}, "ground_state": {"method": "r²SCAN+U", "program": "dft", "energy_above_hull_meV_per_atom": 1, "magnetic_order": "antiferromagnetic"}, "notes_on_the_results": {"notes": ["The conductivity isn't settled, since in displacements as large as thermal motion's at 600 K the cubic forces are 32.1% of the harmonic ones, and we trust force constants of the lattice at rest only up to 30%. Its phonons' widths are on average 6.2% of their frequencies. The fitted force constants give no imaginary phonon.", "The solution itself came to 4.04 W/(m K), as a mean over directions. That and the figures below may be far off, and count as no values. In our tests, crystals that were too anharmonic mostly came out at 0.4 to 0.9 times their measured conductivities, but CuI at 4 times. The force constants were fitted to the forces in 118 randomly displaced supercells, with Born charges found by perturbation theory with PBEsol+U, on the crystal as relaxed in that, with a U of 3.32 eV on Co and 3.5 eV on Fe.", "By direction, the solution came to 4.03 W/(m K) along a, 3.55 along b and 4.09 along c, and its principal values are 3.55, 3.63 and 4.95. The lowest lies along b.", "The heat capacity is 3.33 MJ/(m³ K). In displacements as large as classical thermal motion's, the cubic forces are 32% of the harmonic ones. The strongest bonds set that figure, which says little of a loosely held atom. Over all the modes, most of which carry little heat, the phonons' widths are on average 6.2% of their frequencies. Four-phonon collisions make 22% of the scattering of those that carry the heat.", "Half of the heat is carried by phonons below 84 cm⁻¹, and nine tenths below 208, in a spectrum that reaches 530. Half is carried by free paths of over 7.5 nm, in modes that hold 2.3% of the heat capacity. Half is carried by phonons that are faster than 2.9 km/s, and half by those that live longer than 2.1 ps. These medians follow whichever modes still carry the heat, so more scattering can raise them.", "By frequency, in steps of 50 cm⁻¹ from zero, the shares of the heat are 28, 34, 16, 10, 5 and 4%, with 3% above 300. By branch, counted from the lowest at each wavevector, the first 6 carry 31, 21, 9, 8, 3 and 3%, and the other 30 together 26%.", "These are the 8 modes with the largest shares of the heat on this mesh of 729 wavevectors, each with its number of equivalent wavevectors, its frequency, speed and lifetime, and their joint share: branch 1 at q = (1/9, 0, 0), ×2, 19 cm⁻¹, 2.8 km/s, 45 ps, 1.4%; branch 1 at q = (0, 0, 1/9), ×2, 18 cm⁻¹, 2.7 km/s, 49 ps, 1.4%; branch 1 at q = (0, 1/9, 1/9), ×4, 25 cm⁻¹, 2.9 km/s, 19 ps, 1.2%; branch 1 at q = (1/9, 1/9, 0), ×4, 24 cm⁻¹, 2.8 km/s, 20 ps, 1.2%; branch 3 at q = (0, 0, 1/9), ×2, 44 cm⁻¹, 6.3 km/s, 7.7 ps, 1.2%; branch 2 at q = (1/9, 1/9, 0), ×4, 36 cm⁻¹, 3.7 km/s, 11 ps, 1.2%; branch 2 at q = (0, 1/9, 1/9), ×4, 37 cm⁻¹, 3.7 km/s, 11 ps, 1.1%; branch 3 at q = (1/9, 0, −1/9), ×2, 42 cm⁻¹, 5.2 km/s, 9.8 ps, 1.1%. The modes nearest Γ also stand for the longer waves that the mesh misses, so their shares, and those of the lowest frequencies, depend on the mesh. The four-phonon rates are sampled at random, so the lifetime and share of a mode that is scattered mostly that way can be far off.", "It would be 26% higher without four-phonon scattering, the same with one isotope of each element, and the same by relaxation times. Tunnelling between modes gives 18% of it, or 0.71 W/(m K), which is left out of the shares of the heat above. Our own correction for the longest sound waves, which phono3py's mesh samples poorly, gives 7% of the conductivity. In grains of 100 nm, whose walls scatter every phonon, it is 3.58 W/(m K), or 89% as much. That includes 0.71 W/(m K) of tunnelling, which was calculated again with the walls' scattering added to the modes' widths. Of the heat in those grains, tunnelling aside, half is carried below 90 cm⁻¹ and nine tenths below 225, and the lowest three branches carry 56%. With tunnelling, the conductivity within such a grain is 3.57 W/(m K) along a, 3.13 along b and 3.61 along c. Tunnelling isn't calculated again for the mean values without four-phonon scattering and with one isotope of each element, but is held at 0.71 W/(m K).", "By the fitted force constants, the lowest optical mode at Γ is 61 cm⁻¹, with 100% of its kinetic energy on F (52% on F1 and 48% on F2); and the lowest mode of the waves that double the cell, at q = (1/2, 1/2, 1/2), is 67 cm⁻¹, with 39% of its kinetic energy on Fe, 38% on Co and 23% on F (12% on F1 and 12% on F2). A mode can be low because its atoms are heavy, so these shares needn't show which atom is held most loosely.", "At 600 K its phonons are strongly damped. Heat then also shifts their frequencies, which is left out, and can change the value by a third or more.", "A separate calculation of its harmonic spectrum, by frozen waves, found no imaginary mode at its own wavevectors."]}, "run_times": {"this_property": ["Drawing of randomly displaced supercells: 2 s on 4 vCPUs (Intel Xeon).", "r²SCAN+U single point, 110 runs (spin-polarised): from 21 s (48 atoms, 6 k-points) to 4.9 min (60 atoms, 12 k-points) on 16 vCPUs, summing to 2.5 h.", "r²SCAN+U single point, 12 runs (spin-polarised): from 88 s (36 atoms, 6 k-points) to 3.4 min (48 atoms, 4 k-points) on 4 vCPUs (Intel Xeon), summing to 30 min.", "PBEsol+U single point, 4 runs (12 atoms, spin-polarised): from 10 s (36 k-points, light settings) to 26 s (64 k-points) on 4 vCPUs (Intel Xeon), summing to 69 s.", "PBEsol+U single point (12 atoms, 256 k-points, spin-polarised): 22 s on 16 vCPUs (Intel Xeon).", "PBEsol+U search for the lowest filling of the orbitals, 2 runs (12 atoms, 3×3×3 k-mesh, spin-polarised, light settings): 18 to 63 s each on 4 vCPUs (Intel Xeon).", "PBEsol+U relaxation (12 atoms, 64 k-points, spin-polarised, 4 steps): 13 s on 16 vCPUs (Intel Xeon).", "PBEsol+U single point with band energies, 2 runs (12 atoms, 256 k-points, spin-polarised): 13 s (bands at 251 k-points) and 22 s (bands at 95 k-points) on 16 vCPUs.", "PBEsol+U DFPT permittivity and Born charges with their ground state (12 atoms, 96 k-points, further k-points of its own for the field's response, spin-polarised): 3.6 min on 16 vCPUs (Intel Xeon).", "phono3py and FourPhonon, phonon Boltzmann transport with three-phonon scattering and randomly sampled four-phonon processes, after a fit of force constants to given forces (12 atoms, 729 three-phonon q-points): 8.0 min on 16 vCPUs (AMD EPYC).", "Together these used 46 vCPU-hours."]}}